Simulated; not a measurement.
{"formula": "FeRh6Pt", "space_group": "P-6m2", "property": "electric field gradients and quadrupole couplings", "method": {"name": "r²SCAN", "program": "dft", "known_error": "These runs use the DFT code's usual PAW data, as the ground state did."}, "notes": ["The gradients are for atoms at rest. Vzz is the tensor's principal value of largest size. A site's number counts its element's sites in the structure's order.", "Spin–orbit coupling is left out, which can move the gradients at and beside Pt. In our tests it moved some heavy elements' by next to nothing, and Bi's in Bi₂Se₃ by over half.", "We haven't compared a gradient at Pt with measurement, so the known error doesn't cover it.", "The remaining notes are on the crystal's structure and ground state.", "r²SCAN puts the magnetic metals Cr, Fe and Co too low in energy beside many of their compounds, so one that has been made can seem unstable, most of all where that element is among its competing phases.", "r²SCAN can give a metal moments that are too large, or that the real one lacks, and can choose the wrong order."], "caution": "Some of these results are doubtful; see the notes after them.", "values": {"sites": {"Fe": {"Vzz_1e21_V_per_m2": 0.24, "asymmetry": 0.56}, "Rh1": {"Vzz_1e21_V_per_m2": -1.45, "asymmetry": 0.04}, "Rh2": {"Vzz_1e21_V_per_m2": 1.61, "asymmetry": 0.03}, "Pt": {"Vzz_1e21_V_per_m2": -0.7, "asymmetry": 0.38, "Vzz_axis": "along c"}}}, "structure": {"cell": {"a": 5.401, "c": 4.387}, "sites": [["Fe", "1a", 0, 0, 0], ["Rh", "3j", 0.4999, 0.5001, 0], ["Rh", "3k", 0.8325, 0.1675, 0.5], ["Pt", "1d", "1/3", "2/3", 0.5]], "relaxed_in": "r²SCAN", "starting_structure": "a calculated one from the Alexandria database"}, "ground_state": {"method": "r²SCAN", "program": "dft", "energy_above_hull_meV_per_atom": 61, "magnetic_order": "antiferromagnetic", "kind_of_order_is_decided_in_this_method": false}, "notes_on_the_results": {"notes": ["At Pt, a coarser mesh of k-points changes the gradient by 9%.", "By Löwdin's projections in the DFT code, Pt's d orbitals hold 8.82 electrons, and dxy + dx²−y² − (dxz + dyz)/2 − dz² is −0.01, with z along the axis of Vzz. These counts move charge from anions to cations, so they compare only between sites with like neighbours, and to about 0.03 electron. A positive imbalance makes Vzz more positive, but uneven p orbitals, which aren't counted, often outweigh it.", "The gradient at Pt is what is left of large parts that cancel.", "At Fe, Rh1 and Rh2, a coarser mesh of k-points may change the gradient by up to a quarter, or by 0.04 × 10²¹ V/m² where it is small.", "The gradients are those of the magnetic state, whose order, uneven filling of the orbitals or slight distortion can give a site a gradient or an asymmetry that the structure's symmetry forbids. Where it makes a site's atoms differ, the largest is given. Vzz runs from −1.45 to −0.73 at Rh1 and from +1.11 to +1.61 at Rh2.", "The remaining notes are on the crystal's structure and ground state.", "The magnetic order is undecided, since the lowest states are too close to rank with confidence."]}, "run_times": {"this_property": ["r²SCAN single point with electric field gradients (16 atoms, 880 k-points, spin-polarised): 4.8 min on 16 vCPUs (Intel Xeon).", "r²SCAN single point with electric field gradients on a coarser k-mesh as a check (16 atoms, 392 k-points, spin-polarised): 55 s on 16 vCPUs (Intel Xeon).", "r²SCAN single point (16 atoms, 600 k-points, spin-polarised): 2.7 min on 16 vCPUs (Intel Xeon).", "Together these used 2.3 vCPU-hours."]}}